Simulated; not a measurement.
{"formula": "RbSCl3", "space_group": "P-1", "property": "relaxed structure and formation energy", "method": {"name": "r²SCAN+rVV10", "program": "dft"}, "notes": ["The hull is built from a list of measured and predicted phases of these elements, in the same method. Most of those were relaxed by a learned potential and then loosely by DFT, which in a few left the potential's cell as it was.", "A label such as Cl1 counts that element's sites, in the structure's order.", "The formation energy is relative to bcc Rb, orthorhombic S₈ and Cl₂ molecules.", "Our list of phases has no other structure of this formula, so none was compared.", "The gap of a halide in r²SCAN+rVV10 is typically 25 to 35% too narrow, by our tests."], "caution": "Some of these results are doubtful; see the notes after them.", "structure": {"cell": {"a": 5.833, "b": 6.393, "c": 8.131, "alpha": 96.39, "beta": 101.77, "gamma": 96.55}, "sites": [["Rb", "2i", 0.2069, 0.263, 0.3446], ["S", "2i", 0.4842, 0.1531, 0.7483], ["Cl", "2i", 0.2322, 0.0909, 0.8961], ["Cl", "2i", 0.243, 0.7856, 0.488], ["Cl", "2i", 0.2852, 0.6149, 0.0805]], "relaxed_in": "r²SCAN+rVV10", "before_relaxation": {"source": "a calculated one from the Alexandria database", "space_group": "P-1", "cell": {"a": 6.234, "b": 6.287, "c": 9.723, "alpha": 96.35, "beta": 98.1, "gamma": 97.58}, "sites": [["Rb", "2i", 0.2004, 0.2517, 0.3837], ["S", "2i", 0.4712, 0.1342, 0.7187], ["Cl", "2i", 0.2527, 0.0306, 0.8514], ["Cl", "2i", 0.2706, 0.7761, 0.4989], ["Cl", "2i", 0.3464, 0.6034, 0.1464]]}}, "values": {"formation_energy_eV_per_atom": -1.041, "energy_above_hull_meV_per_atom": 110, "cohesive_energy_eV_per_atom": 2.61, "band_gap_eV": 2.38, "gap_is_direct": false, "least_direct_gap_eV": 2.47, "density_g_per_cm3": 2.55, "volume_Å3_per_atom": 29.21, "magnetic_order": "none", "dimensions_of_bonding": 3, "is_polar": false, "nearest_neighbours_Å": {"S–Cl": 2.07, "Rb–Cl": 3.19}, "neighbours": {"Rb": "7 Cl at 3.19 to 3.73 Å and 2 S at 3.48 and 3.53 Å [1 more S at 4.17 Å]", "S": "3 Cl (1 at 2.07, 1 at 2.11 and 1 at 2.77 Å, the nearest two 98° apart) and 2 Rb at 3.48 and 3.53 Å", "Cl1": "1 S at 2.11 Å and 2 Rb at 3.34 and 3.73 Å", "Cl2": "1 S at 2.77 Å and 4 Rb at 3.19 to 3.40 Å", "Cl3": "1 S at 2.07 Å and 1 Rb at 3.34 Å"}, "lowest_mixture_of_other_formulas": [{"formula": "Rb2SCl6", "space_group": "Fm-3m", "share_of_atoms": 0.9, "formation_energy_eV_per_atom": -1.279, "structure_is_by_analogy": true}, {"formula": "S", "share_of_atoms": 0.1}], "energy_above_that_mixture_meV_per_atom": 110}, "notes_on_the_results": {"notes": ["DFT reaches this structure both by itself and after a learned potential has taken the relaxation's first steps. No distortion of lower symmetry was looked for, except any that an order of spins or orbitals brings, so the crystal may be unstable against one.", "The crystal's relaxation moved far from the starting structure.", "The crystal's strongest bonds, judged by their lengths, formed layers before its relaxation, and now form a three-dimensional network. A bond that joins them, Rb–Cl, has shortened from 5.28 to 3.73 Å.", "No moments survive from a start with parallel spins.", "The band gap is indirect, from the zone-boundary point k = (0, 0.5, −0.5) to a point near k = (0.3, −0.45, 0.16). The least direct gap lies at a point near k = (0.16, −0.34, 0.46). Here k is in the reciprocal axes of the conventional cell."], "on_the_method": {"known_error": "On compounds with a large volume per atom in our tests, it missed measured formation enthalpies by 0.06 eV per atom and volumes by 1.7% on average. Its competing phases and elements may have used any of our builds. Put on one zero, their energies agreed within 0.13 meV per atom in nine of ten, but about one magnetic run in fifty ended in another state."}}, "run_times": {"relaxation_and_ground_state": ["The learned potential PET-MAD, first guess at the structure, which DFT may not use (10 atoms): 17 s on 4 vCPUs (AMD EPYC).", "r²SCAN+rVV10 single point, 2 runs (10 atoms, spin-polarised): 6 s (36 k-points) and 15 s (30 k-points) on 16 vCPUs (Intel Xeon).", "r²SCAN+rVV10 relaxation, 5 runs (10 atoms): from 7 s (24 k-points, 2 steps) to 12 s (18 k-points, 11 steps) on 16 vCPUs, summing to 48 s.", "r²SCAN+rVV10 single point with band energies, 3 runs (10 atoms, 40 k-points): from 6 s (bands at 145 k-points) to 8 s (bands at 73 k-points) on 16 vCPUs, summing to 21 s.", "Together these used 25 vCPU-minutes."]}}